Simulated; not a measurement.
{"formula": "MgZnSe2", "space_group": "I-42d", "property": "point defect", "of": {"defect": "interstitial Se"}, "method": {"name": "HSE06 supercell at one k-point, with the atoms held where r²SCAN+rVV10 left them after a search in PBEsol, and corrected for its size", "program": "VASP 6.6.1, with our DFT code for the band gap and the permittivities, and pydefect 0.10.1 for the correction", "known_error": "This sort of defect wasn't checked systematically, but donors' levels deeper than 0.1 eV were 0.3 eV from measured ones on average, and anion vacancies' 0.5 eV."}, "notes": ["Charges from +2 to −2 were calculated, in a supercell of 48 atoms whose images lie 10.8 Å apart. There, at one mean-value k-point, away from Γ, VASP relaxed 16 defect structures with PBEsol, and then, with r²SCAN+rVV10, the best at each charge that the defect held. A relaxation stops, often at its first step in the second functional, once it is predicted to gain under 4 meV more in the first or 8 meV in the second, and that gain is counted. One that runs out of steps may have up to 50 meV left. The size correction (after Kumagai and Oba) uses a static permittivity of 7.8 to 7.9 by axis.", "Only its likeliest places were calculated, so a lower one may have been missed. Only the nearest neighbours are listed, so longer bonds may be left out.", "The remaining notes are on the crystal's structure and ground state.", "The gap in r²SCAN+rVV10 is typically 20 to 30% too narrow, by our tests."], "caution": "Some of these results are doubtful; see the notes after them.", "values": {"host_band_gap_eV": 3.06, "stable_charges": [2, 0], "further_charges_may_be_stable": true, "transition_levels": [{"charges": "+2/0", "above_valence_band_eV": 0.32, "below_conduction_band_eV": 2.74}]}, "structure": {"cell": {"a": 5.8, "c": 11.514}, "sites": [["Mg", "4a", 0, 0, 0], ["Zn", "4b", 0, 0, 0.5], ["Se", "8d", 0.2657, 0.25, 0.125]], "relaxed_in": "r²SCAN+rVV10", "starting_structure": "a calculated one from the Alexandria database"}, "ground_state": {"method": "r²SCAN+rVV10", "program": "our DFT code", "energy_above_hull_meV_per_atom": 25, "magnetic_order": "none"}, "notes_on_the_results": {"notes": ["VASP then ran HSE06 on five of the defect's structures and on the perfect cell, with the atoms held. Those are the states that were stable in r²SCAN or might become so, and the hybrid hasn't tested any other charge. The valence-band top is the perfect cell's highest level, moved by r²SCAN's step from its k-point to the true top, and the gap of 3.1 eV is HSE06's by our DFT code.", "As the Fermi level rises through the gap, the defect's charge goes from +2 to 0. (+2/0) lies 0.32 eV above the valence-band top and 2.74 eV below the conduction-band bottom. It takes more than one electron at once, but there the charge +1 lies 0.06 eV higher, so near that a negative U isn't shown. No negative state was found to be stable in the gap (though the crossing (0/−1) lies only 0.02 eV inside the conduction band).", "Counting from the valence-band top, the study from r²SCAN+rVV10's energies, in the same gap, has (+2/+1) at 0.28 eV; (+1/0) at 0.33 eV; (0/−1) at 2.95 eV.", "At a charge of 0, it has 1 Se at 2.38 Å, 1 Zn at 2.39 Å and 2 Mg at 2.64 to 2.71 Å, and one Se atom has moved 1.2 Å away from it. At a charge of +2, it has 3 Se at 2.46 to 2.95 Å and 1 Mg at 2.67 Å, and one Mg atom has moved 1.9 Å away from it.", "Not every starting structure settled in the search for a distortion that traps a hole at a charge of −2, so a lower state at a charge of −1 may have been missed.", "HSE06 often makes so wide a gap too narrow, by a few tenths of an eV or, in the widest, by over 2 eV, so levels may lie further from one edge or both than is given, and one just inside the true gap may be missed.", "Another form of this crystal is 1 meV per atom lower, so this one may be unstable to a distortion that this supercell can't hold."]}, "run_times": {"this_property": ["Our DFT code, r²SCAN single point, 2 runs (8 atoms): 7 s (75 k-points) and 12 s (200 k-points) on 4 vCPUs (AMD EPYC).", "Our DFT code, r²SCAN single point with band energies, 3 runs (8 atoms): from 9 s (75 k-points, bands at 3 k-points) to 16 s (75 k-points, bands at 49 k-points) on 4 vCPUs (AMD EPYC), summing to 34 s.", "Our DFT code, HSE06 single point (8 atoms, 75 k-points): 32 s on 16 vCPUs (AMD EPYC).", "Our DFT code, r²SCAN DFPT Γ-point phonons, permittivity and Born charges with their ground state (8 atoms, 75 k-points, further k-points of its own for the field's response): 28 s on 16 vCPUs (AMD EPYC).", "pydefect, finite-size charge corrections, 30 runs: 2 to 5 s each on 4 vCPUs (AMD EPYC), summing to 97 s.", "Its runs, timed or not, include those on the perfect crystal, and the semilocal search for the defect's structures."]}}